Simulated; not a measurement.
{"formula": "YCuMgSe3", "space_group": "P2_1/m", "property": "phonon spectrum", "method": {"name": "harmonic phonons by finite displacements in r²SCAN", "program": "The DFT code for the forces and phonopy 4.13 for the interpolation, with our own scripts for the force constants and sums", "known_error": "In our tests of r²SCAN on insulators without moments, the highest optical frequency at Γ, without any longitudinal shift, was typically 1.3% from the measured one (91 crystals) and the entropy at 298 K 1.2% (62), with nine in ten within about 6 and 4%, but one soft polar mode was 30% too low."}, "notes": ["The force constants are from frozen waves at 8 distinct wavevectors, on a superlattice that is at least 7 Å across.", "The LO–TO splitting is from Born charges and ε∞ found by perturbation theory with r²SCAN.", "The optical frequencies at Γ are without the shift of the longitudinal modes.", "On a superlattice under 10 Å across the displacements may be off by 5% or more, since it has few of the long waves on which they rest.", "The sums over the modes are given whether or not the crystal survives to each temperature, and leave out anharmonicity and thermal expansion.", "An instability between the calculated wavevectors could be missed, as could a weak one to a uniform strain.", "The Debye temperature is that of a Debye spectrum with the same mean frequency, and can lie far from the usual one, which rests on the sound waves.", "The dispersion's lines are in the reciprocal axes of the conventional cell, and run from Γ up to the wave that doubles the primitive cell. A point with * is interpolated, which is least sure for the lowest branches, and can make a real mode imaginary. At ζ = 0 the longitudinal modes have their shift for that direction. On a superlattice under 10 Å across, a low mode with * can be off by half or more, as one was in our test of HfVGe.", "Wavevectors q are in the reciprocal axes of the conventional cell.", "The remaining notes are on the crystal's structure and ground state.", "r²SCAN puts Cu's and Ag's filled d levels too high, so such a compound's gap is typically 0.6 to 1.1 eV too narrow, and can close."], "values": {"has_imaginary_modes": false, "highest_frequency_cm-1": 281, "optical_frequencies_at_gamma_cm-1": [55, 65, 68, 71, 83, 97, 100, 104, 112, 114, 118, 123, 126, 131, 134, 143, 147, 156, 163, 170, 170, 175, 179, 185, 188, 193, 193, 194, 200, 219, 223, 250, 254], "highest_longitudinal_frequency_at_gamma_cm-1": 278, "frequencies_at_zone_boundary_cm-1": {"q = (1/2, 0, 1/2)": [27, 49, 51, 65, 68, 77, 87, 89, 91, 98, 101, 106, 115, 116, 118, 127, 130, 144, 147, 149, 149, 154, 164, 170, 171, 187, 187, 187, 190, 192, 197, 212, 226, 235, 273, 277], "q = (0, 0, 1/2)": [39, 42, 42, 45, 63, 70, 79, 86, 94, 97, 98, 107, 111, 120, 123, 126, 131, 136, 138, 154, 155, 168, 168, 172, 182, 183, 185, 190, 191, 192, 193, 205, 226, 235, 262, 266], "q = (1/2, 0, 0)": [42, 43, 46, 55, 69, 74, 83, 91, 92, 107, 107, 108, 109, 110, 114, 125, 132, 138, 147, 149, 154, 155, 161, 170, 178, 187, 188, 189, 190, 195, 195, 215, 222, 239, 257, 281], "q = (0, 1/2, 0)": [74, 74, 81, 81, 88, 88, 93, 93, 100, 100, 108, 108, 124, 124, 131, 131, 141, 141, 149, 149, 167, 167, 179, 179, 181, 181, 194, 194, 198, 198, 206, 206, 223, 223, 249, 249], "q = (1/2, 1/2, 1/2)": [75, 75, 81, 81, 89, 89, 95, 95, 102, 102, 109, 109, 130, 130, 133, 133, 141, 141, 152, 152, 174, 174, 177, 177, 182, 182, 192, 192, 196, 196, 205, 205, 218, 218, 242, 242], "q = (0, 1/2, 1/2)": [76, 76, 80, 80, 89, 89, 97, 97, 100, 100, 110, 110, 123, 123, 127, 127, 134, 134, 148, 148, 171, 171, 179, 179, 181, 181, 191, 191, 198, 198, 205, 205, 221, 221, 259, 259], "q = (1/2, 1/2, 0)": [76, 76, 83, 83, 88, 88, 94, 94, 100, 100, 106, 106, 127, 127, 139, 139, 146, 146, 151, 151, 174, 174, 177, 177, 180, 180, 195, 195, 199, 199, 204, 204, 216, 216, 235, 235]}, "dispersion_cm-1": {"(ζ, 0, 0)": {"ζ = 0": [0, 0, 0, 56, 65, 68, 71, 83, 97, 100, 104, 112, 114, 118, 123, 126, 131, 134, 143, 147, 156, 165, 170, 175, 178, 185, 187, 192, 193, 194, 200, 206, 219, 242, 254, 277], "ζ = 1/4*": [26, 28, 36, 61, 66, 72, 73, 85, 101, 102, 105, 108, 110, 113, 117, 125, 134, 141, 143, 147, 156, 161, 167, 171, 181, 186, 187, 187, 192, 195, 198, 211, 221, 241, 255, 279], "ζ = 1/2": [42, 43, 46, 55, 69, 74, 83, 91, 92, 107, 107, 108, 109, 110, 114, 125, 132, 138, 147, 149, 154, 155, 161, 170, 178, 187, 188, 189, 190, 195, 195, 215, 222, 239, 257, 281]}, "(0, ζ, 0)": {"ζ = 0": [0, 0, 0, 55, 66, 68, 71, 83, 97, 100, 104, 112, 114, 120, 123, 127, 134, 143, 145, 147, 156, 163, 170, 170, 175, 179, 185, 193, 193, 194, 200, 219, 223, 250, 254, 258], "ζ = 1/4*": [51, 53, 70, 70, 76, 90, 92, 92, 95, 99, 109, 113, 122, 127, 132, 133, 145, 145, 154, 155, 161, 163, 165, 166, 176, 178, 189, 189, 195, 196, 206, 209, 220, 235, 236, 260], "ζ = 1/2": [74, 74, 81, 81, 88, 88, 93, 93, 100, 100, 108, 108, 124, 124, 131, 131, 141, 141, 149, 149, 167, 167, 179, 179, 181, 181, 194, 194, 198, 198, 206, 206, 223, 223, 249, 249]}, "(0, 0, ζ)": {"ζ = 0": [0, 0, 0, 55, 65, 68, 71, 83, 98, 100, 104, 112, 118, 120, 123, 126, 131, 134, 143, 156, 158, 164, 170, 170, 175, 185, 187, 192, 193, 194, 199, 200, 219, 239, 254, 270], "ζ = 1/4*": [22, 24, 39, 52, 57, 69, 76, 84, 97, 101, 102, 111, 113, 119, 123, 127, 133, 133, 141, 155, 158, 164, 170, 172, 177, 185, 188, 189, 191, 192, 197, 203, 223, 237, 259, 268], "ζ = 1/2": [39, 42, 42, 45, 63, 70, 79, 86, 94, 97, 98, 107, 111, 120, 123, 126, 131, 136, 138, 154, 155, 168, 168, 172, 182, 183, 185, 190, 191, 192, 193, 205, 226, 235, 262, 266]}}, "density_of_states": {"bin_width_cm-1": 20, "percent_of_modes": [0, 1, 3, 8, 13, 11, 9, 12, 12, 15, 7, 4, 4, 1, 0]}, "mean_frequency_cm-1": 146, "mean_frequency_by_element_cm-1": {"Y": 131, "Cu": 127, "Mg": 202, "Se": 139}, "debye_temperature_of_the_mean_frequency_K": 280, "widest_gap_cm-1": 0, "zero_point_energy_meV_per_atom": 27.2, "vibrational_free_energy_meV_per_atom": {"50 K": 27, "100 K": 22, "200 K": 1, "298 K": -32, "600 K": -175, "1000 K": -425}, "vibrational_entropy_J_per_K_mol_atoms": {"50 K": 4.0, "100 K": 13.0, "200 K": 27.1, "298 K": 36.4, "600 K": 53.4, "1000 K": 66.0}, "isochoric_heat_capacity_J_per_K_mol_atoms": {"50 K": 8.4, "100 K": 17.3, "200 K": 22.5, "298 K": 23.8, "600 K": 24.7, "1000 K": 24.8}, "isochoric_specific_heat_at_298_K_J_per_g_K": 0.345, "mean_on_site_force_constant_N_per_m": {"Y": 104, "Cu": 70, "Mg": 62, "Se": 100}, "rms_displacement_along_one_axis_at_298_K_Å": {"Y": 0.093, "Cu": 0.119, "Mg": 0.11, "Se": 0.093}, "rms_displacement_along_one_axis_at_0_K_Å": {"Y": 0.042, "Cu": 0.051, "Mg": 0.062, "Se": 0.043}, "rms_displacement_by_axis_at_298_K_Å": {"Y": {"a": 0.092, "b": 0.08, "c": 0.102}, "Cu": {"a": 0.132, "b": 0.114, "c": 0.109}, "Mg": {"a": 0.107, "b": 0.108, "c": 0.113}, "Se": {"a": 0.095, "b": 0.089, "c": 0.094}}}, "structure": {"cell": {"a": 7.86, "b": 3.864, "c": 8.672, "beta": 102.26}, "sites": [["Y", "2e", 0.185, 0.25, 0.2451], ["Cu", "2e", 0.0768, 0.25, 0.5764], ["Mg", "2e", 0.6618, 0.25, 0.1612], ["Se", "2e", 0.0919, 0.25, 0.8615], ["Se", "2e", 0.5824, 0.25, 0.8463], ["Se", "2e", 0.7506, 0.25, 0.4873]], "relaxed_in": "r²SCAN", "starting_structure": "a calculated one from the Alexandria database"}, "ground_state": {"method": "r²SCAN", "program": "dft", "energy_above_hull_meV_per_atom": 24, "magnetic_order": "none"}, "notes_on_the_results": {"notes": ["The zone's boundary is listed only where a wave doubles the cell. The softest mode there has 57% of its kinetic energy on Se and 34% on Cu.", "The spectrum has no gap wider than 6 cm⁻¹."]}, "run_times": {"this_property": ["r²SCAN single point, 25 runs (12 atoms, 96 k-points): 27 to 45 s each on 4 vCPUs (AMD EPYC), summing to 17 min.", "r²SCAN single point, 72 runs (24 atoms, 48 k-points): 18 to 35 s each on 16 vCPUs (AMD EPYC), summing to 32 min.", "r²SCAN DFPT permittivity and Born charges with their ground state (12 atoms, 80 k-points, further k-points of its own for the field's response): 74 s on 16 vCPUs (AMD EPYC).", "phonopy, phonon spectrum and thermal properties from given force constants (12 atoms): 5 s on 4 vCPUs (AMD EPYC).", "phonopy, phonon density of states from given force constants (12 atoms): 3 s on 4 vCPUs (AMD EPYC).", "phonopy, phonon dispersion from given force constants (12 atoms): 3 s on 4 vCPUs (AMD EPYC).", "Together these used 10 vCPU-hours."]}}